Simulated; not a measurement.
{"formula": "Rb2CuF4", "space_group": "Cmce", "property": "relaxed structure and formation energy", "method": {"name": "r²SCAN", "program": "dft", "known_error": "On oxides and halides in our tests, it missed measured formation enthalpies by 0.07 eV per atom and volumes by 1% on average. Its competing phases and elements may have used any of our builds. Put on one zero, their energies agreed within 0.13 meV per atom in nine of ten, but about one magnetic run in fifty ended in another state."}, "notes": ["A learned potential took the relaxation's first steps, and DFT finished it. No distortion of lower symmetry was looked for, except any that an order of spins or orbitals brings, so the crystal may be unstable against one.", "The hull is built from a list of measured and predicted phases of these elements, in the same method. Most of those were relaxed by a learned potential and then loosely by DFT, which in a few left the potential's cell as it was.", "In our tests the cohesive energies of 22 transition metals missed by 0.4 eV per atom on average, and a compound carries its elements' errors in proportion.", "A label such as F1 counts that element's sites, in the structure's order.", "The formation energy is relative to bcc Rb, fcc Cu and F₂ molecules.", "r²SCAN can choose the wrong magnetic order, or give one to a crystal that really has none."], "caution": "Some of these results are doubtful; see the notes after them.", "values": {"formation_energy_eV_per_atom": -2.547, "energy_above_hull_meV_per_atom": 0, "cohesive_energy_eV_per_atom": 3.82, "band_gap_eV": 1.68, "gap_is_direct": false, "least_direct_gap_eV": 1.7, "density_g_per_cm3": 4.32, "volume_Å3_per_atom": 17.05, "magnetic_order": "ferromagnetic", "kind_of_order_is_decided_in_this_method": false, "net_moment_μB_per_formula_unit": 1.0, "dimensions_of_bonding": 3, "is_polar": false, "nearest_neighbours_Å": {"Cu–F": 1.91, "Rb–F": 2.81}, "neighbours": {"Rb": "9 F (1 at 2.81, 4 at 2.85 and 4 at 3.00 Å)", "Cu": "6 F (2 at 1.91, 2 at 1.94 and 2 at 2.33 Å) [CuF₆ octahedron, uneven bonds]", "F1": "1 Cu at 1.94 Å and 5 Rb (1 at 2.81 and 4 at 3.00 Å)", "F2": "2 Cu at 1.91 and 2.33 Å (180° apart) and 4 Rb at 2.85 Å"}, "shortest_distances_of_other_pairs_Å": {"Rb–Cu": 3.55, "Rb–Rb": 3.8}, "lowest_mixture_of_other_formulas": [{"formula": "RbCuF3", "space_group": "I4/mcm", "share_of_atoms": 0.714, "formation_energy_eV_per_atom": -2.38, "structure_is_from": "the Materials Project"}, {"formula": "RbF", "space_group": "Fm-3m", "share_of_atoms": 0.286, "formation_energy_eV_per_atom": -2.87, "structure_is_from": "the Materials Project"}], "energy_above_that_mixture_meV_per_atom": -28}, "structure": {"cell": {"a": 13.289, "b": 5.993, "c": 5.993}, "sites": [["Rb", "8d", 0.3572, 0, 0], ["Cu", "4a", 0, 0, 0], ["F", "8d", 0.1456, 0, 0], ["F", "8f", 0, 0.2248, 0.2248]], "relaxed_in": "r²SCAN", "before_relaxation": {"source": "a guess, made by putting other elements into another crystal's structure, and relaxing or resizing it with learned potentials", "space_group": "Cmce", "cell": {"a": 13.191, "b": 5.947, "c": 5.947}, "sites": [["Rb", "8d", 0.3565, 0, 0], ["Cu", "4a", 0, 0, 0], ["F", "8d", 0.1469, 0, 0], ["F", "8f", 0, 0.2292, 0.229]]}}, "notes_on_the_results": {"notes": ["Through its 6 F, Cu shares corners with 4 Cu (Cu–F–Cu 180°). That count leaves out Rb.", "Only estimates put some other structures of this formula higher, so one may still be lower. They rest on stored DFT results in the DFT code's r²SCAN+rVV10, shifted by a fit to the scale of the DFT code's r²SCAN. Only the shift depends on structures that a learned potential relaxed. The nearest are in space groups I4/mcm and I4/mmm, and are estimated to lie about 10 and 20 meV per atom higher.", "The relaxed crystal is itself among the listed phases, one built by analogy with a form of K₂CuF₄.", "The magnetic order is undecided, since the lowest states are too close to rank with confidence.", "The band gap is indirect, from a point near k = (0.08, 0.03, 0.23) to the zone-boundary point k = (0, 0, 0.5). At their nearest, the two edges' k-points lie 0.28 Å⁻¹ apart. Both edges of the gap belong to the minority spin. The least direct gap within one spin lies at a point near k = (0, 0.2, 0.2). Here k is in the reciprocal axes of the conventional cell.", "Without a U, the gap in r²SCAN of a compound with moments on an open d shell can be several times too narrow."]}, "run_times": {"relaxation_and_ground_state": ["The learned potential PET-MAD, first guess at the structure, which DFT may not use (14 atoms): 12 s on 4 vCPUs (Intel Xeon).", "r²SCAN single point, 12 runs: from 7 s (14 atoms, 36 k-points, light settings) to 20 s (28 atoms, 24 k-points, spin-polarised, light settings) on 4 vCPUs (AMD EPYC), summing to 2.2 min.", "r²SCAN single point, 5 runs (spin-polarised): from 5 s (28 atoms, 18 k-points, light settings) to 25 s (28 atoms, 100 k-points) on 16 vCPUs (AMD EPYC), summing to 73 s.", "r²SCAN relaxation (14 atoms, 36 k-points, spin-polarised, 7 steps): 10 s on 16 vCPUs (AMD EPYC).", "r²SCAN single point with band energies, 4 runs (14 atoms, 200 k-points, spin-polarised): from 11 s (bands at 20 k-points) to 21 s (bands at 63 k-points) on 16 vCPUs (AMD EPYC), summing to 59 s.", "Together these used 48 vCPU-minutes."]}}